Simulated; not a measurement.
{"formula": "TiP2S8", "space_group": "P-4n2", "property": "spin–orbit splittings at the band edges", "method": {"name": "r²SCAN with spin–orbit coupling", "program": "dft", "known_error": "In our tests on 11 semiconductors with no atom heavier than tellurium, r²SCAN's split-off energies were typically 5% under the measured ones (in Carrier and Wei, arXiv:cond-mat/0403409), while its gaps are usually too narrow, and its spin splittings have had only one test against measurement (Sakano et al., arXiv:1205.3005)."}, "notes": ["The bands, and so the gap, were made self-consistent with spin–orbit coupling, with no atom moved.", "Coordinates of k are in the reciprocal axes of the conventional cell.", "The remaining notes are on the crystal's structure and ground state.", "The gap in r²SCAN+rVV10 is typically 20 to 30% too narrow, by our tests."], "structure": {"cell": {"a": 12.166, "c": 7.138}, "sites": [["Ti", "4f", 0.0921, 0.4079, 0.25], ["P", "8i", 0.0735, 0.1726, 0.0767], ["S", "8i", 0.0089, 0.7779, 0.3008], ["S", "8i", 0.0217, 0.8548, 0.834], ["S", "8i", 0.0578, 0.5599, 0.4803], ["S", "8i", 0.1835, 0.2861, 0.003]], "relaxed_in": "r²SCAN+rVV10", "starting_structure": "a guess, made by putting other elements into another crystal's structure, and relaxing or resizing it with learned potentials"}, "values": {"r²SCAN_gap_without_the_coupling_eV": 1.17, "r²SCAN_gap_with_the_coupling_eV": 1.17, "valence_top_at": "near k = (0.33, 0, 0)", "conduction_bottom_at": "Γ", "valence_spin_splitting_meV": 2, "valence_spin_splitting_coefficient_α_eV_Å": "under 0.05", "conduction_spin_splitting_meV": 0, "conduction_spin_splitting_coefficient_α_eV_Å": "under 0.05"}, "ground_state": {"method": "r²SCAN+rVV10", "program": "dft", "energy_above_hull_meV_per_atom": 0, "magnetic_order": "none"}, "notes_on_the_results": {"notes": ["Without the coupling, neither edge is a threefold level that lies clear of the other bands, so no split-off energy is given.", "Spins at the valence edge: the band's two branches lie 2.1 meV apart. The edge lies 0.086 Å⁻¹ from X, where time reversal makes them meet, and 1.5 meV higher than the band there. Near X they have no splitting that is linear in k, or one with a coefficient under 0.05 eV Å. The fit gives about 0.015, which is too small to be resolved here.", "Spins at the conduction edge: the band's two branches lie within 1 meV of each other. Near Γ they have no splitting that is linear in k, or one with a coefficient under 0.05 eV Å."]}, "run_times": {"this_property": ["r²SCAN single point (44 atoms, 8 k-points): 27 s on 4 vCPUs (AMD EPYC).", "r²SCAN single point (44 atoms, 54 k-points): 17 s on 16 vCPUs (AMD EPYC).", "r²SCAN single point with band energies, 2 runs (44 atoms, 8 k-points): 10 s (bands at 3 k-points) and 28 s (bands at 30 k-points) on 16 vCPUs (AMD EPYC).", "r²SCAN+SOC single point with band energies (44 atoms, 8 k-points, with a search for the band edges over many further k-points): 4.6 min on 16 vCPUs (AMD EPYC).", "Together these used 91 vCPU-minutes."]}}